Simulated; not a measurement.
{"formula": "Cd3ZnBr8", "space_group": "R-3m", "property": "band gap", "method": {"name": "HSE06, without phonons or spin–orbit coupling, but for the values that name the coupling", "program": "dft"}, "notes": ["HSE06's band edges were sought on its k-mesh, at points where the ground state's bands lie at or near their edges, and where its own levels pointed to a narrower gap. So a place that symmetry doesn't fix is usually taken from those bands, and is only rough.", "The change that spin–orbit coupling makes to the gap is from HSE06 made self-consistent with it.", "Coordinates of k are in the reciprocal axes of the conventional cell."], "values": {"band_gap_eV": 4.1, "gap_type": "indirect", "valence_top_at": "near k = (0.37, 0.33, 0.04)", "conduction_bottom_at": "Γ", "least_direct_gap_eV": 4.15, "least_direct_gap_at": "Γ", "band_gap_with_spin_orbit_eV": 3.97, "gap_type_with_spin_orbit": "indirect, but nearly direct", "valence_top_with_spin_orbit_at": "zone-boundary point k = (0, 0, 1.5)", "least_direct_gap_with_spin_orbit_eV": 3.99}, "structure": {"cell": {"a": 7.847, "c": 18.841}, "sites": [["Cd", "9d", 0.5, 0, 0.5], ["Zn", "3b", 0, 0, 0.5], ["Br", "6c", 0, 0, 0.2503], ["Br", "18h", 0.1589, 0.8411, 0.5811]], "relaxed_in": "r²SCAN+rVV10", "starting_structure": "a calculated one from the Alexandria database"}, "ground_state": {"method": "r²SCAN+rVV10", "program": "dft", "energy_above_hull_meV_per_atom": 18, "band_gap_eV": 3.47, "magnetic_order": "none"}, "notes_on_the_results": {"on_the_method": {"known_error": "In our tests on ten ionic halides to which it gave 4 to 6 eV, HSE06 was 1.1 to 2.6 eV narrower than the measured band gap."}}, "run_times": {"this_property": ["HSE06 single point with band energies (12 atoms, 16 k-points, bands at 4 k-points): 8 s on 16 vCPUs (AMD EPYC).", "r²SCAN+SOC single point with band energies (12 atoms, 3×3×3 k-mesh, with a search for the band edges over many further k-points): 8 s on 16 vCPUs (Intel Xeon).", "HSE06+SOC single point with band energies (12 atoms, 16 k-points, bands at 2 k-points): 62 s on 16 vCPUs (AMD EPYC).", "r²SCAN single point, 2 runs (12 atoms): 8 s (3×3×3 k-mesh) and 12 s (5×5×5 k-mesh) on 4 vCPUs (Intel Xeon).", "r²SCAN single point with band energies, 3 runs (12 atoms, 3×3×3 k-mesh): from 9 s (bands at 15 k-points) to 21 s (bands at 40 k-points) on 4 vCPUs (Intel Xeon), summing to 46 s.", "Together these used 25 vCPU-minutes."]}}